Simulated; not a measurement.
{"formula": "TiTeSe4", "space_group": "P2/m", "property": "band gap under pressure", "method": {"name": "r²SCAN+rVV10, from cells of slightly less and more volume with the shape and atoms relaxed, at 0 K", "program": "dft", "known_error": "In our tests of r²SCAN on nine mostly stiff crystals without moments, the gap's dE/d ln V was on average 1.0 eV from the measured one and its dE/dP 7 meV per GPa, though a soft crystal's error per GPa can be many times that."}, "notes": ["Its molecules, chains or layers are only weakly bound to one another, so the modulus, and any slope per GPa, is rough.", "The slopes leave out spin–orbit coupling, which can change them."], "caution": "The crystal's structure or ground state is in some doubt; see the notes after the results.", "structure": {"cell": {"a": 6.051, "b": 3.739, "c": 6.671, "beta": 91.21}, "sites": [["Ti", "1a", 0, 0, 0], ["Te", "1f", 0, 0.5, 0.5], ["Se", "2m", 0.2588, 0, 0.3105], ["Se", "2n", 0.246, 0.5, 0.8522]], "relaxed_in": "r²SCAN+rVV10", "starting_structure": "a calculated one from the Alexandria database"}, "values": {"gap_slope_with_pressure_meV_per_GPa": -85.4, "gap_slope_with_log_volume_eV": 2.26, "least_direct_gap_slope_with_log_volume_eV": 2.83, "hydrostatic_bulk_modulus_GPa": 26.5}, "ground_state": {"method": "r²SCAN+rVV10", "program": "dft", "energy_above_hull_meV_per_atom": 27, "band_gap_eV": 0.24, "band_gap_with_spin_orbit_eV": 0.16, "magnetic_order": "none"}, "notes_on_the_results": {"notes": ["With 1% less and more volume (steps of 0.01 in ln V), and the shape and atoms relaxed, the pressure changes by +0.28 and −0.25 GPa, which is a bulk modulus of 26.5 GPa. Each 1% of volume changes a by 0.76%, b by 0.13% and c by 0.10%, and the angles too.", "The r²SCAN+rVV10 gap changes by −24 meV when squeezed and by +22 meV when stretched, so dE/d ln V is 2.26 eV and dE/dP is −85.4 meV per GPa.", "The least direct gap changes by −29 meV when squeezed and by +27 meV when stretched, so its dE/d ln V is 2.83 eV and its dE/dP is −106.7 meV per GPa.", "The remaining notes are on the crystal's structure and ground state.", "In r²SCAN+rVV10, a gap as narrow as this crystal's is often half the real one, or less."]}, "run_times": {"this_property": ["r²SCAN+rVV10 relaxation in a fixed cell, 7 runs (6 atoms, 240 k-points): from 4 s (1 step) to 15 s (4 steps) on 16 vCPUs, summing to 69 s.", "r²SCAN+rVV10 single point with band energies, 2 runs (6 atoms, 144 k-points, bands at 229 k-points): 9 to 11 s each on 16 vCPUs (Intel Xeon).", "Together these used 24 vCPU-minutes."]}}